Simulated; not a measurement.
{"formula": "BaZnSnS4", "space_group": "Fdd2", "property": "band gap", "method": {"name": "HSE06, without phonons or spin–orbit coupling, but for the values that name the coupling", "program": "dft", "known_error": "In our tests on 150 semiconductors to which it gave 1 to 4 eV, HSE06 missed the measured gap by 0.3 eV on average, and was up to about 1 eV too narrow in ionic ones."}, "notes": ["The change that spin–orbit coupling makes to the gap is from HSE06 made self-consistent with it."], "structure": {"cell": {"a": 21.391, "b": 21.868, "c": 12.689}, "sites": [["Ba", "8a", 0, 0, 0.0034], ["Ba", "8a", 0, 0, 0.5], ["Ba", "16b", 0.001, 0.2482, 0.0019], ["Zn", "16b", 0.0723, 0.1253, 0.2143], ["Zn", "16b", 0.1115, 0.1246, 0.7501], ["Sn", "16b", 0.0701, 0.375, 0.2917], ["Sn", "16b", 0.1132, 0.3757, 0.752], ["S", "16b", 0.0277, 0.3759, 0.6327], ["S", "16b", 0.0327, 0.124, 0.8718], ["S", "16b", 0.0457, 0.1261, 0.3886], ["S", "16b", 0.0482, 0.3742, 0.1083], ["S", "16b", 0.1248, 0.4573, 0.3776], ["S", "16b", 0.1263, 0.4569, 0.8791], ["S", "16b", 0.125, 0.0431, 0.1294], ["S", "16b", 0.1245, 0.0432, 0.6266]], "relaxed_in": "r²SCAN+rVV10", "starting_structure": "a measured one from the Crystallography Open Database"}, "values": {"band_gap_eV": 3.42, "gap_type": "direct", "valence_top_at": "Γ", "conduction_bottom_at": "Γ", "least_direct_gap_eV": 3.42, "band_gap_with_spin_orbit_eV": 3.39, "least_direct_gap_with_spin_orbit_eV": 3.39}, "measured": ["Measured: band gap 3.25 eV (orthorhombic)."], "ground_state": {"method": "r²SCAN+rVV10", "program": "dft", "energy_above_hull_meV_per_atom": 10, "band_gap_eV": 2.75, "band_gap_with_spin_orbit_eV": 2.73, "magnetic_order": "none"}, "run_times": {"this_property": ["HSE06 single point with band energies (56 atoms, 4 k-points, bands at 3 k-points): 2.0 min on 32 vCPUs (AMD EPYC).", "HSE06 single point (56 atoms, 4 k-points): 55 s on 32 vCPUs (AMD EPYC).", "HSE06+SOC single point (56 atoms, 4 k-points): 6.3 min on 32 vCPUs (AMD EPYC).", "Together these used 4.9 vCPU-hours."]}}